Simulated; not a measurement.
{"formula": "Er2Mo3O10(SeO3)2·H2O", "space_group": "P2_1/m", "property": "refractive index and optical absorption", "method": {"name": "r²SCAN by independent particles, moved to HSE06's gap, without excitons, local fields, phonons or spin–orbit coupling", "program": "our DFT code", "known_error": "We have no test with 4f electrons held in the core, and in our tests on 54 other crystals with direct gaps over 1.2 eV, it missed the refractive index measured below the gap by 3% on average."}, "notes": ["The 4f electrons of Er are held in the core, so every transition from or to them is missing, and the real crystal can absorb light below these onsets.", "The onsets share the error of HSE06's gap. In our tests on 25 oxides of early transition metals to which it gave 2 to 4 eV, HSE06 missed the measured gap, mostly an edge of absorption, by 0.4 eV on average, and was usually too wide.", "Coordinates of k are in the reciprocal axes of the conventional cell.", "The remaining notes are on the crystal's structure and ground state.", "Er is calculated as trivalent, with its 4f electrons held in the core, so their moment and levels are left out. Its PAW file is pslibrary's, regenerated with an added f projector that was set by agreement with VASP.", "The gap in r²SCAN is typically 20 to 30% too narrow, by our tests."], "structure": {"cell": {"a": 6.721, "b": 7.171, "c": 14.084, "beta": 99.53}, "sites": [["Er", "2e", 0.116, 0.25, 0.039], ["Er", "2e", 0.7551, 0.25, 0.6232], ["Mo", "2e", 0.6321, 0.25, 0.1668], ["Mo", "4f", 0.2905, 0.0042, 0.6365], ["H", "4f", 0.2509, 0.1431, 0.8559], ["Se", "2e", 0.2412, 0.25, 0.3082], ["Se", "2e", 0.7087, 0.25, 0.8837], ["O", "2e", 0.1995, 0.25, 0.8877], ["O", "2e", 0.2993, 0.25, 0.1963], ["O", "2e", 0.4097, 0.25, 0.6295], ["O", "2e", 0.4761, 0.25, 0.0552], ["O", "2e", 0.7302, 0.25, 0.3238], ["O", "2e", 0.788, 0.25, 0.7767], ["O", "2e", 0.8744, 0.25, 0.1373], ["O", "4f", 0.0471, 0.0741, 0.6433], ["O", "4f", 0.1494, 0.573, 0.0549], ["O", "4f", 0.2675, 0.5675, 0.5177], ["O", "4f", 0.3794, 0.0604, 0.356], ["O", "4f", 0.3769, 0.5048, 0.7859]], "relaxed_in": "r²SCAN", "starting_structure": "a measured one from the Crystallography Open Database"}, "values": {"refractive_index_at_long_wavelengths": 2.08, "electronic_permittivity": 4.32, "refractive_index_at_589_nm": 2.15, "refractive_index_at_589_nm_by_polarisation": {"at 4° from a": 2.07, "along b": 2.17, "nearly perpendicular to the ab plane": 2.21}, "birefringence_at_long_wavelengths": 0.123, "birefringence_at_589_nm": 0.143, "abbe_number": null, "onset_of_direct_absorption_at_1_per_μm_eV": 3.48, "onset_above_band_gap_eV": 1.02, "onset_of_direct_absorption_at_10_per_μm_eV": 4.19, "direct_absorption_at_589_nm_per_μm": 0, "efficiency_of_an_ideal_solar_cell_0.5_μm_thick_by_direct_absorption_percent": 2.0}, "ground_state": {"method": "r²SCAN", "program": "our DFT code", "energy_above_hull_meV_per_atom": 0, "magnetic_order_without_4f_moments": "none"}, "notes_on_the_results": {"notes": ["Every transition is moved up by 0.91 eV, which makes the least direct gap 2.64 eV, as in HSE06. The band gap in HSE06 is 2.46 eV, and without phonons nothing is absorbed between the two.", "The transition across r²SCAN's least direct gap, at a point near k = (0.5, 0.43, −0.05), is forbidden or nearly so: its Kane energy 2|p|²/m is under 0.01 eV. The first transition at that point whose mean Kane energy is 1 eV or more lies 2.15 eV higher.", "Direct absorption that is under 1 per μm, but can still matter in a thick piece, begins at the least direct gap of 2.64 eV.", "Some polarisation reaches 1 per μm at 3.42 eV, and at 3.70 eV all of them do, a spread of 0.28 eV. The first polarisation lies at 28° from c and the last nearly perpendicular to the bc plane, 70° apart.", "Up to 10 eV, the mean ε₂, smoothed by 0.1 eV, has a peak of 4.9 at 6.1 eV.", "The mean index rises by 0.0609 from 656 to 486 nm, for an Abbe number of 18.9, which doesn't count, since the crystal absorbs at or near those wavelengths.", "Sunlight (AM1.5G) offers 6.7 mA/cm² above the band gap of 2.46 eV, of which a film 500 nm thick on a mirror, with no reflection at its front, absorbs 1.0 by direct transitions. With only the radiative loss of a perfect absorber with that gap, a film's efficiency would be 2.0%."]}, "run_times": {"this_property": ["Our DFT code, HSE06 single point with band energies (52 atoms, 18 k-points, bands at 7 k-points): 11 min on 32 vCPUs (AMD EPYC).", "Our DFT code, r²SCAN single point with independent-particle optics (52 atoms, 30 k-points, 397 bands, k·p interpolation between the k-points): 80 s on 16 vCPUs (AMD EPYC).", "Our DFT code, r²SCAN single point with independent-particle optics (52 atoms, 30 k-points, 1 k-point for the optics, 122 empty bands): 46 s on 16 vCPUs (AMD EPYC).", "Together these used 6.3 vCPU-hours."]}}